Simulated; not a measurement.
{"formula": "Zr5C4N", "space_group": "R-3m", "property": "shifts of the vibrations at Γ with pressure", "method": {"name": "harmonic modes at Γ, from force constants by perturbation theory in r²SCAN, in cells with 2% less and more volume, with the shape and atoms relaxed", "program": "The DFT code, with our own scripts for the modes and their slopes", "known_error": "In our only test on a metal, Sb, the slope was nearly twice the measured one, while in 14 insulators without moments, half of 62 measured slopes, all under 10 cm⁻¹ per GPa, were met within 0.4."}, "notes": ["A Grüneisen parameter is −d ln ν/d ln V, and a slope is that times the frequency over the bulk modulus, both at zero pressure and 0 K.", "In our tests, two codes' Grüneisen parameters differed by up to 0.15 for lines above 170 cm⁻¹, and mostly by up to 0.4 for those from 90 to 150, and none under 90 was compared. For a line near 90 cm⁻¹ that pressure softens fast, they were −5.9 and −4.4.", "In our tests on 20 non-magnetic metals in r²SCAN, 1.5 times the k-points along each axis changed the highest line's Grüneisen parameter by 3% or less in 18, and by 10 and 14% in the other two.", "The k-points can move a metal's low modes far: in our tests a denser mesh raised one by half in one metal, and made a large imaginary one real in another."], "caution": "Some of these results are doubtful; see the notes after them.", "values": {"highest_mode_slope_cm-1_per_GPa": 3.2, "highest_mode_gruneisen_parameter": 1.13, "least_gruneisen_parameter_of_modes_from_50_cm-1": 1.13, "modes": [{"frequency_cm-1": 101, "symmetry": "Eg", "allowed_in": "Raman", "gruneisen_parameter": 2.6, "slope_cm-1_per_GPa": 1.1, "kinetic_energy_and_motion": "Zr 95%"}, {"frequency_cm-1": 115, "symmetry": "Eu", "allowed_in": "infrared", "gruneisen_parameter": 1.9, "slope_cm-1_per_GPa": 0.9, "kinetic_energy_and_motion": "Zr 95%"}, {"frequency_cm-1": 159, "symmetry": "Eg", "allowed_in": "Raman", "gruneisen_parameter": 2.3, "slope_cm-1_per_GPa": 1.5, "kinetic_energy_and_motion": "Zr 99%"}, {"frequency_cm-1": 172, "symmetry": "A1g", "allowed_in": "Raman", "gruneisen_parameter": 1.44, "slope_cm-1_per_GPa": 1.1, "kinetic_energy_and_motion": "Zr 97%"}, {"frequency_cm-1": 178, "symmetry": "Eu", "allowed_in": "infrared", "gruneisen_parameter": 2.0, "slope_cm-1_per_GPa": 1.5, "kinetic_energy_and_motion": "Zr 100%"}, {"frequency_cm-1": 181, "symmetry": "A2u", "allowed_in": "infrared", "gruneisen_parameter": 1.42, "slope_cm-1_per_GPa": 1.1, "kinetic_energy_and_motion": "Zr 96%"}, {"frequency_cm-1": 303, "symmetry": "A1g", "allowed_in": "Raman", "gruneisen_parameter": 1.23, "slope_cm-1_per_GPa": 1.6, "kinetic_energy_and_motion": "Zr 99%"}, {"frequency_cm-1": 321, "symmetry": "A2u", "allowed_in": "infrared", "gruneisen_parameter": 1.18, "slope_cm-1_per_GPa": 1.6, "kinetic_energy_and_motion": "Zr 99%"}, {"frequency_cm-1": 359, "symmetry": "Eu", "allowed_in": "infrared", "gruneisen_parameter": 3.0, "slope_cm-1_per_GPa": 4.6, "kinetic_energy_and_motion": "N 88%; stretches Zr–N"}, {"frequency_cm-1": 429, "symmetry": "A2u", "allowed_in": "infrared", "gruneisen_parameter": 2.03, "slope_cm-1_per_GPa": 3.7, "kinetic_energy_and_motion": "C 78%; stretches Zr–C"}, {"frequency_cm-1": 479, "symmetry": "Eg", "allowed_in": "Raman", "gruneisen_parameter": 1.64, "slope_cm-1_per_GPa": 3.3, "kinetic_energy_and_motion": "C 95%; stretches Zr–C"}, {"frequency_cm-1": 480, "symmetry": "A2u", "allowed_in": "infrared", "gruneisen_parameter": 1.77, "slope_cm-1_per_GPa": 3.6, "kinetic_energy_and_motion": "N 70%, C 26%; stretches Zr–N"}, {"frequency_cm-1": 486, "symmetry": "Eu", "allowed_in": "infrared", "gruneisen_parameter": 1.53, "slope_cm-1_per_GPa": 3.2, "kinetic_energy_and_motion": "C 91%; stretches Zr–C"}, {"frequency_cm-1": 519, "symmetry": "Eu", "allowed_in": "infrared", "gruneisen_parameter": 1.49, "slope_cm-1_per_GPa": 3.3, "kinetic_energy_and_motion": "C 90%; stretches Zr–C"}, {"frequency_cm-1": 519, "symmetry": "A1g", "allowed_in": "Raman", "gruneisen_parameter": 1.56, "slope_cm-1_per_GPa": 3.5, "kinetic_energy_and_motion": "C 97%; stretches Zr–C"}, {"frequency_cm-1": 531, "symmetry": "Eg", "allowed_in": "Raman", "gruneisen_parameter": 1.39, "slope_cm-1_per_GPa": 3.2, "kinetic_energy_and_motion": "C 99%; stretches Zr–C"}, {"frequency_cm-1": 642, "symmetry": "A2u", "allowed_in": "infrared", "gruneisen_parameter": 1.18, "slope_cm-1_per_GPa": 3.2, "kinetic_energy_and_motion": "C 84%; stretches Zr–C"}, {"frequency_cm-1": 661, "symmetry": "A1g", "allowed_in": "Raman", "gruneisen_parameter": 1.13, "slope_cm-1_per_GPa": 3.2, "kinetic_energy_and_motion": "C 99%; stretches Zr–C"}], "bulk_modulus_GPa": 235, "percent_change_of_axes_for_1_percent_of_volume": {"a": 0.33, "c": 0.33}}, "structure": {"cell": {"a": 3.319, "c": 40.554}, "sites": [["Zr", "3a", 0, 0, 0], ["Zr", "6c", 0, 0, 0.2007], ["Zr", "6c", 0, 0, 0.3996], ["C", "6c", 0, 0, 0.1017], ["C", "6c", 0, 0, 0.2995], ["N", "3b", 0, 0, 0.5]], "relaxed_in": "r²SCAN", "starting_structure": "a calculated one, made by putting other elements into a structure from the Materials Project or the Crystallography Open Database and relaxing it with the learned potential PET-OMat"}, "ground_state": {"method": "r²SCAN", "program": "dft", "energy_above_hull_meV_per_atom": 10, "magnetic_order": "none"}, "notes_on_the_results": {"notes": ["If it's really a metal, free electrons largely hide the infrared lines.", "A separate calculation of its harmonic spectrum, by frozen waves, found no imaginary mode at its own wavevectors.", "The remaining notes are on the crystal's structure and ground state.", "Another structure of this formula, one from Alexandria in space group Immm, lies 10 meV per atom below the crystal."]}, "run_times": {"this_property": ["r²SCAN relaxation in a fixed cell, 5 runs (10 atoms, 675 k-points): from 13 s to 52 s (both of those: 2 steps) on 4 vCPUs, summing to 2.1 min.", "r²SCAN DFPT Γ-point phonons with their ground state, 3 runs (10 atoms, 675 k-points): 44 min to 2.4 h each on 4 vCPUs, summing to 4.1 h.", "Together these used 16 vCPU-hours."]}}